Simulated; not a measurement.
{"material": "amorphous SiO₂/largely crystalline HfO₂ with an oxide layer of 75% Y and 25% Gd", "family": "dipole layers between amorphous silica and largely crystalline hafnia", "design": {"dopant": "Y", "codopant": "Gd", "share": 25}, "added_cations_1e14_per_cm2": {"Gd": 1.81, "Y": 5.44}, "method": "Learned potentials made this structure. NEP89 quenched the two films, and PET-MAD relaxed them, and then, with every mass set to 25 u, melted the middle of the stack at 5000 K, held it at 3200 K for 4.5 ps, cooled it to 1400 K in 9 ps and then to 100 K, and relaxed it. r²SCAN in VASP at 420 eV (PAW, Γ point, dipole correction) then relaxed it for up to 12 steps, towards 0.12 eV/Å. Atoms tagged 0 stayed where the potentials put them, and those tagged 2 moved as one body. A threshold shift is the vacuum step of a blank, which is the same stack with a layer of HfO₂, less this stack's. The learned potential is poor for open 4f shells, so it melted Y in place of Gd, and only the DFT relaxation tells the two apart. There Gd is trivalent, with its 4f electrons held in the core, so their levels are left out of the gap. Our DFT code has no PAW file of Eu, Gd or Yb with 4f in the core, so VASP calculated these cells. The undoped ones are our DFT code's.", "check_against_measurements": "This method missed its check: for six elements, differences between mean shifts were 0.32 V off, where 0.25 was allowed and predicting no change gives 0.44. That supports a large change's direction, and not its size. The other quantities are unchecked. Measured with Gd alone, in other stacks: about −0.35 V from a cap of unknown dose, though +0.11 V without the gate's silicon overlayer (Caraveo-Frescas et al., Applied Physics Letters, 2012). Measured with Y alone, in other stacks: −0.14 V for 0.1 nm of its oxide, and −0.22 V for 0.7 nm (Zheng et al., IEEE Transactions on Electron Devices, 2022).", "limits": "There is no silicon channel, gate metal or fixed charge, and the layer was put at the interface by hand. The potentials have no explicit long-range electrostatics. PET-MAD's energies favour large dipoles more than r²SCAN's do, so it probably exaggerates differences between layers. The slab's free faces can set its gap. The melt's height is fixed by an assumed volume for each oxide, which the added thickness mostly repeats.", "note": "This is one small glass. Its step scatters from glass to glass by 0.6 to 1.2 V, depending on the layer, so only the mean of many is a prediction. A state's shares are of its weight inside VASP's PAW spheres, and another division would give other shares.", "zero_of_the_shifts": "The blank only adds HfO₂ to HfO₂, which should shift nothing, yet its vacuum step lies 0.26 ± 0.05 V from that of the stack with no layer, for an unknown cause. So the zero of these shifts is unsure by about that much, and those from the blank were mostly more negative than the measured ones.", "threshold_shift_of_all_cells_V": {"mean": -0.417, "standard_error": 0.066, "cells": 128, "mean_from_the_stack_with_no_layer": -0.152}, "r2SCAN": {"vacuum_step_hafnia_less_silica_eV": -0.584, "slab_gap_eV": 4.563, "highest_filled_state_shares": {"Si": 0.0, "O": 0.95, "Hf": 0.05, "Y": 0.0, "Gd": 0.0}, "lowest_empty_state_shares": {"Si": 0.01, "O": 0.18, "Hf": 0.33, "Y": 0.46, "Gd": 0.02}, "threshold_shift_V": -1.022, "largest_force_left_eV_per_angstrom": 0.169, "dopants": {"Gd": {"effective_coordination_number": 5.31, "oxygen_bond_angstrom": 2.284, "share_of_its_oxygens_on_Si": 0.5, "share_of_its_oxygens_on_Hf": 0.33}, "Y": {"effective_coordination_number": 4.72, "oxygen_bond_angstrom": 2.227, "share_of_its_oxygens_on_Si": 0.61, "share_of_its_oxygens_on_Hf": 0.35}}, "Si_O_Si_bridges": 41, "oxygens_on_one_Si": 14, "O_O_bonds": 0}, "structure_from_the_learned_potentials": {"cell_angstrom": [10.5, 10.5, 29.0], "elements": "Si Si O O Si O O Si O Si Si Si O O O O Si Si O O O O Si O O O O O Si O Si O O O O O Si O Si O Si O O O O O O O O O Si O Si Si Si Si O Si O O O O O Si Si O O O O O O Si O Hf O Hf O O O O O O O O O Hf O Hf Hf O O O O O O Hf Hf O Hf Hf O O O O O O Hf Hf O Hf Hf Hf O O Hf O Hf O O Hf O Hf O O Hf Hf O Hf O O O O O O Hf O O O O Hf O Hf O O O O Y O O Y O O Y Y O O Gd Gd Y O O O Y O", "tags": "01100001000110100010110101011010010101101011100000010111000111101101010122212111112121121221121211112112222111212221222222221211222111221122111111111111111111111111", "positions_angstrom": [[4.136, 7.156, 6.361], [2.259, 7.654, 13.967], [6.004, 3.488, 13.43], [8.192, 3.64, 8.679], [0.783, 10.255, 6.013], [3.46, 0.611, 9.045], [5.888, 6.121, 8.579], [2.4, 5.329, 16.144], [10.328, 5.417, 7.958], [1.398, 2.364, 6.506], [1.23, 7.497, 5.932], [5.885, 7.504, 11.719], [8.911, 9.345, 11.067], [1.045, 3.868, 6.082], [1.225, 6.714, 10.009], [9.166, 0.664, 8.878], [3.33, 0.616, 7.437], [4.938, 7.411, 8.976], [6.035, 9.062, 12.166], [4.761, 0.127, 6.898], [9.115, 9.244, 15.194], [5.646, 6.553, 12.975], [5.347, 4.935, 7.557], [2.316, 7.237, 12.382], [4.253, 4.158, 8.466], [5.469, 1.404, 11.878], [7.31, 9.97, 7.114], [2.902, 2.65, 10.375], [8.737, 7.778, 10.746], [4.71, 5.647, 6.242], [8.578, 3.538, 10.285], [0.608, 2.029, 7.887], [0.932, 1.259, 5.377], [1.01, 0.69, 10.083], [3.703, 7.352, 7.92], [3.041, 5.147, 10.752], [5.804, 9.42, 7.182], [5.252, 3.869, 10.843], [9.69, 5.554, 12.42], [8.168, 1.87, 6.732], [10.432, 1.575, 9.262], [9.794, 10.191, 6.609], [2.721, 0.172, 11.681], [7.504, 2.654, 11.178], [0.762, 5.142, 12.151], [0.265, 6.257, 5.488], [1.03, 7.616, 7.561], [5.348, 8.243, 6.114], [2.071, 10.156, 7.031], [5.714, 8.797, 8.686], [7.937, 3.423, 7.106], [10.0, 2.758, 10.242], [8.584, 0.428, 7.356], [2.622, 1.054, 10.347], [3.852, 3.944, 10.056], [1.852, 6.037, 11.345], [6.418, 3.913, 6.929], [10.377, 4.962, 6.395], [2.784, 7.264, 5.504], [4.674, 7.389, 10.568], [9.642, 7.138, 11.967], [8.825, 4.844, 11.198], [9.622, 0.762, 12.758], [0.256, 6.779, 8.726], [5.992, 2.926, 11.92], [7.248, 7.198, 10.85], [2.973, 2.084, 6.808], [9.388, 7.452, 9.282], [0.846, 8.879, 5.162], [6.195, 7.292, 16.11], [8.918, 4.305, 6.151], [0.126, 8.986, 15.582], [3.694, 0.316, 23.774], [10.314, 7.314, 22.311], [6.18, 2.065, 22.011], [8.766, 5.595, 19.635], [6.177, 5.564, 22.018], [4.846, 7.313, 20.13], [10.109, 9.086, 18.355], [7.55, 0.261, 20.005], [10.35, 5.538, 18.272], [1.002, 10.186, 16.242], [0.928, 9.063, 22.018], [10.082, 7.296, 20.151], [0.926, 5.565, 22.024], [0.879, 7.408, 18.482], [3.765, 0.922, 14.757], [2.401, 2.065, 23.403], [6.082, 0.309, 18.525], [8.942, 3.813, 23.779], [8.903, 2.07, 21.815], [5.615, 0.185, 16.534], [7.544, 7.3, 19.817], [3.656, 2.072, 21.819], [7.305, 1.926, 18.145], [10.313, 3.814, 22.308], [3.421, 2.093, 19.67], [5.116, 5.539, 18.244], [0.807, 3.596, 18.338], [8.671, 2.045, 19.685], [6.178, 9.064, 22.016], [4.791, 0.312, 20.136], [10.086, 3.752, 20.1], [3.654, 9.062, 21.822], [3.692, 3.814, 23.777], [8.9, 5.563, 21.822], [2.4, 5.563, 23.408], [3.463, 9.008, 19.738], [2.159, 9.072, 18.119], [8.646, 9.056, 19.72], [2.399, 9.063, 23.406], [0.831, 0.287, 18.472], [8.942, 0.317, 23.769], [8.941, 7.314, 23.781], [7.648, 9.063, 23.404], [3.76, 4.641, 15.675], [10.316, 0.315, 22.302], [6.501, 3.813, 23.829], [3.651, 5.563, 21.821], [7.65, 2.065, 23.399], [3.691, 7.313, 23.776], [5.066, 0.315, 22.304], [6.503, 0.316, 23.829], [1.251, 3.813, 23.835], [3.62, 5.61, 19.642], [7.648, 5.563, 23.406], [7.579, 3.905, 19.696], [6.13, 3.7, 18.255], [1.253, 0.315, 23.829], [1.251, 7.316, 23.838], [6.5, 7.315, 23.831], [10.073, 0.376, 20.155], [1.028, 4.393, 16.344], [2.308, 7.243, 19.923], [5.063, 3.814, 22.304], [8.902, 9.06, 21.821], [4.793, 3.808, 20.145], [2.326, 3.948, 19.603], [0.928, 2.066, 22.016], [5.063, 7.312, 22.305], [0.184, 7.526, 16.395], [6.211, 7.286, 18.214], [7.853, 5.839, 17.752], [2.293, 0.3, 19.925], [4.753, 8.975, 18.17], [2.059, 6.383, 14.917], [7.069, 9.278, 15.647], [6.394, 3.832, 16.262], [7.35, 9.146, 17.978], [5.62, 5.44, 14.853], [4.791, 2.104, 18.183], [2.479, 6.074, 17.635], [4.424, 10.315, 13.012], [5.586, 2.003, 15.223], [6.61, 0.348, 14.117], [10.042, 2.009, 18.148], [7.624, 0.346, 12.158], [3.396, 9.94, 16.276], [9.515, 5.684, 16.123], [0.911, 8.636, 14.09], [3.486, 8.611, 14.429], [9.231, 5.376, 13.947], [0.358, 9.892, 12.103], [2.067, 1.946, 18.048]]}, "structure_after_r2SCAN": {"cell_angstrom": [10.5, 10.5, 29.0], "elements": "Si Si O O Si O O Si O Si Si Si O O O O Si Si O O O O Si O O O O O Si O Si O O O O O Si O Si O Si O O O O O O O O O Si O Si Si Si Si O Si O O O O O Si Si O O O O O O Si O Hf O Hf O O O O O O O O O Hf O Hf Hf O O O O O O Hf Hf O Hf Hf O O O O O O Hf Hf O Hf Hf Hf O O Hf O Hf O O Hf O Hf O O Hf Hf O Hf O O O O O O Hf O O O O Hf O Hf O O O O Y O O Y O O Y Y O O Gd Gd Y O O O Y O", "tags": "01100001000110100010110101011010010101101011100000010111000111101101010122212111112121121221121211112112222111212221222222221211222111221122111111111111111111111111", "positions_angstrom": [[4.136, 7.156, 6.361], [2.556, 7.593, 13.816], [6.112, 3.394, 13.332], [8.192, 3.64, 8.679], [0.783, 10.255, 6.013], [3.46, 0.611, 9.045], [5.888, 6.121, 8.579], [2.74, 5.13, 15.887], [10.328, 5.417, 7.958], [1.398, 2.364, 6.506], [1.23, 7.497, 5.932], [5.973, 7.468, 11.678], [9.024, 9.35, 10.998], [1.045, 3.868, 6.082], [1.239, 6.719, 9.984], [9.166, 0.664, 8.878], [3.33, 0.616, 7.437], [4.938, 7.411, 8.976], [6.189, 8.992, 12.201], [4.761, 0.127, 6.898], [9.376, 9.099, 14.96], [5.767, 6.438, 12.865], [5.347, 4.935, 7.557], [2.506, 7.233, 12.231], [4.253, 4.158, 8.466], [5.536, 1.39, 11.648], [7.31, 9.97, 7.114], [2.93, 2.639, 10.395], [8.79, 7.793, 10.702], [4.71, 5.647, 6.242], [8.656, 3.572, 10.241], [0.608, 2.029, 7.887], [0.932, 1.259, 5.377], [1.038, 0.669, 10.069], [3.703, 7.352, 7.92], [3.081, 5.146, 10.665], [5.804, 9.42, 7.182], [5.296, 3.884, 10.798], [9.768, 5.576, 12.335], [8.168, 1.87, 6.732], [10.455, 1.551, 9.262], [9.794, 10.191, 6.609], [2.76, 0.148, 11.675], [7.591, 2.7, 11.125], [0.848, 5.184, 12.134], [0.265, 6.257, 5.488], [1.03, 7.616, 7.561], [5.348, 8.243, 6.114], [2.071, 10.156, 7.031], [5.714, 8.797, 8.686], [7.937, 3.423, 7.106], [10.059, 2.769, 10.213], [8.584, 0.428, 7.356], [2.642, 1.046, 10.357], [3.883, 3.92, 10.04], [1.929, 6.044, 11.281], [6.418, 3.913, 6.929], [10.377, 4.962, 6.395], [2.784, 7.264, 5.504], [4.722, 7.415, 10.57], [9.705, 7.168, 11.925], [8.934, 4.906, 11.083], [9.775, 0.791, 12.649], [0.256, 6.779, 8.726], [6.058, 2.901, 11.811], [7.311, 7.197, 10.77], [2.973, 2.084, 6.808], [9.397, 7.466, 9.232], [0.846, 8.879, 5.162], [6.487, 7.189, 15.881], [8.918, 4.305, 6.151], [0.37, 8.837, 15.427], [4.097, 0.163, 23.439], [10.716, 7.161, 21.976], [6.583, 1.912, 21.676], [9.148, 5.462, 19.36], [6.58, 5.411, 21.683], [5.229, 7.159, 19.815], [10.464, 8.923, 18.076], [7.945, 0.117, 19.697], [10.715, 5.362, 18.013], [1.247, 10.058, 16.048], [1.331, 8.909, 21.684], [10.465, 7.141, 19.847], [1.329, 5.412, 21.689], [1.242, 7.237, 18.212], [3.982, 0.922, 14.626], [2.804, 1.912, 23.068], [6.477, 0.163, 18.238], [9.345, 3.66, 23.444], [9.306, 1.917, 21.48], [5.936, 0.035, 16.279], [7.922, 7.161, 19.55], [4.059, 1.918, 21.484], [7.658, 1.799, 17.881], [10.716, 3.661, 21.973], [3.813, 1.93, 19.338], [5.485, 5.409, 17.954], [1.194, 3.433, 18.047], [9.06, 1.9, 19.38], [6.581, 8.91, 21.68], [5.184, 0.194, 19.816], [10.494, 3.581, 19.796], [4.057, 8.909, 21.487], [4.094, 3.661, 23.442], [9.303, 5.41, 21.488], [2.802, 5.41, 23.072], [3.816, 8.843, 19.444], [2.486, 8.883, 17.855], [9.007, 8.907, 19.416], [2.802, 8.91, 23.071], [1.174, 0.136, 18.188], [9.345, 0.164, 23.434], [9.344, 7.161, 23.446], [8.052, 8.91, 23.068], [4.078, 4.367, 15.466], [10.72, 0.162, 21.967], [6.904, 3.66, 23.494], [4.054, 5.41, 21.486], [8.053, 1.912, 23.064], [4.094, 7.16, 23.441], [5.469, 0.162, 21.97], [6.906, 0.163, 23.494], [1.654, 3.66, 23.5], [3.989, 5.453, 19.331], [8.051, 5.41, 23.071], [7.996, 3.769, 19.408], [6.513, 3.58, 18.034], [1.656, 0.162, 23.494], [1.654, 7.163, 23.504], [6.903, 7.162, 23.496], [10.454, 0.232, 19.848], [1.356, 4.226, 16.056], [2.694, 7.07, 19.626], [5.466, 3.661, 21.968], [9.306, 8.907, 21.486], [5.197, 3.646, 19.822], [2.736, 3.775, 19.28], [1.332, 1.913, 21.68], [5.466, 7.159, 21.97], [0.478, 7.348, 16.164], [6.565, 7.172, 17.968], [8.205, 5.734, 17.509], [2.691, 0.141, 19.594], [5.104, 8.836, 17.91], [2.499, 6.273, 14.717], [7.3, 9.151, 15.285], [6.803, 3.762, 16.062], [7.692, 8.997, 17.698], [5.918, 5.328, 14.712], [5.155, 1.991, 17.817], [2.818, 5.868, 17.38], [4.586, 10.347, 12.882], [5.801, 1.974, 15.169], [6.784, 0.384, 13.914], [10.414, 1.866, 17.846], [7.779, 0.413, 11.993], [3.715, 9.873, 16.111], [9.773, 5.492, 15.93], [1.18, 8.516, 13.96], [3.757, 8.588, 14.246], [9.242, 5.342, 13.821], [0.47, 9.84, 12.106], [2.44, 1.769, 17.746]]}, "run_times": ["melt and quench of 2 cells with the learned potential PET-MAD, 64 runs (164 atoms): 2,762 to 4,802 s each on 4 vCPUs (AMD EPYC, Intel Xeon).", "r²SCAN relaxation in VASP, 128 runs (164 atoms): 996 to 7,577 s each on 16 vCPUs (AMD EPYC, Intel Xeon).", "HSE06 single point in VASP, 4 runs (164 atoms): 1,537 to 2,194 s each on 16 vCPUs (AMD EPYC, Intel Xeon)."]}